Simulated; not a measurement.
{"material": "amorphous Mo₆₂B₂₈Si₁₀", "nominal_atomic_percent": {"B": 28.0, "Mo": 62.0, "Si": 10.0}, "how_its_cells_were_made": "The learned potential PET-MAD-S 1.6 cooled 6 melts of about 100 atoms (starting temperature 3600 to 3900 K) at 99 to 110 K/ps, with its pressure corrected to DFT's, to 45% of their starting temperature, and then to 300 K in a few ps. VASP, in r²SCAN at one k-point, without spin, then relaxed each glass's atoms and volume at 0 K. So fast a quench leaves more disorder than a real glass has, and the composition may really crystallise or unmix.", "cell": "Number 5 of 6. One cell's values scatter about the glass's.", "atoms_in_the_cell": {"B": 28, "Mo": 62, "Si": 10}, "structure": {"method": "A learned potential's quench, relaxed in r²SCAN by VASP.", "cubic_cell_side_angstrom": 10.847, "positions_angstrom": {"B": [[1.3, 3.59, 9.69], [2.2, 2.82, 5.33], [2.76, 1.74, 1.54], [7.53, 8.72, 1.67], [1.2, 10.16, 8.08], [6.79, 8.06, 7.23], [2.86, 3.16, 9.06], [1.87, 10.29, 4.25], [5.11, 3.35, 0.06], [6.81, 6.4, 5.5], [9.17, 2.35, 0.51], [7.9, 9.1, 10.63], [9.69, 9.0, 10.08], [9.51, 0.71, 3.28], [0.49, 4.96, 8.93], [2.36, 5.36, 1.94], [6.16, 2.24, 4.13], [9.62, 5.41, 9.67], [2.04, 0.59, 0.44], [6.31, 3.94, 1.14], [6.76, 5.73, 1.45], [7.72, 6.0, 6.89], [8.67, 10.34, 6.12], [4.35, 7.0, 9.66], [8.98, 3.46, 4.66], [3.69, 6.63, 6.27], [5.96, 9.13, 2.48], [10.53, 10.26, 8.95]], "Mo": [[3.55, 10.31, 1.81], [10.48, 10.06, 4.77], [3.02, 1.3, 3.85], [2.59, 5.99, 4.24], [9.9, 3.17, 2.61], [7.7, 4.48, 8.53], [8.87, 5.59, 4.84], [7.59, 1.86, 7.83], [0.1, 1.98, 4.75], [2.8, 7.14, 0.75], [5.01, 2.2, 1.98], [5.8, 5.38, 10.25], [1.12, 3.32, 7.36], [8.24, 9.79, 8.29], [8.39, 4.34, 0.43], [0.54, 5.08, 0.4], [3.55, 4.33, 6.61], [5.53, 6.12, 7.63], [1.34, 1.23, 9.19], [8.71, 7.08, 0.49], [8.43, 8.07, 5.84], [9.47, 7.91, 3.14], [8.09, 1.46, 5.02], [4.62, 5.31, 2.2], [0.45, 4.55, 5.12], [2.81, 5.43, 9.14], [1.82, 3.44, 2.9], [5.13, 1.68, 6.1], [1.57, 6.29, 7.08], [5.7, 8.65, 8.96], [9.9, 5.68, 7.37], [1.26, 9.55, 10.38], [7.0, 2.27, 10.42], [1.44, 8.47, 3.17], [9.52, 9.92, 1.53], [7.68, 1.61, 2.11], [1.76, 0.51, 6.25], [6.68, 3.95, 5.97], [9.09, 0.48, 10.2], [7.82, 9.87, 3.77], [6.42, 10.3, 6.5], [5.49, 7.76, 0.74], [9.91, 3.1, 9.3], [5.15, 3.35, 8.57], [0.86, 0.49, 2.4], [2.3, 8.51, 5.79], [4.05, 8.0, 3.21], [4.27, 3.48, 4.28], [5.22, 8.14, 5.61], [6.39, 10.56, 0.76], [8.24, 7.26, 8.84], [3.03, 3.85, 0.41], [10.59, 8.67, 7.37], [3.69, 10.19, 8.04], [0.28, 7.15, 9.52], [0.35, 5.9, 2.89], [0.55, 2.31, 0.62], [4.0, 1.4, 10.36], [10.16, 0.82, 7.24], [7.03, 4.04, 3.25], [5.61, 0.11, 3.7], [6.82, 7.11, 3.29]], "Si": [[2.66, 8.01, 8.64], [3.93, 9.52, 10.45], [3.96, 10.32, 5.43], [5.09, 5.71, 4.72], [8.78, 5.58, 2.44], [0.1, 7.29, 5.18], [3.34, 1.78, 7.76], [0.26, 7.81, 1.07], [5.88, 0.42, 8.93], [9.39, 3.24, 6.67]]}}, "density": {"method": "The volume that VASP's r²SCAN gave after the learned potential's quench.", "known_error": "Against 31 measured amorphous metals it was 3% high on average, and its root-mean-square error in a change was 9%.", "g_per_cm3": 8.5}, "resistivity": {"method": "Calculated by the Kubo–Greenwood formula, in r²SCAN without spin, by our plane-wave PAW DFT code, at 500 eV on a shifted 3×3×3 mesh. The formula's delta function is broadened to a half-width of 0.1 eV at 1/e of its height. The conductivity is averaged over the axes. The structure is VASP's relaxed one, with no thermal motion, so the temperature enters only by the Fermi function. Spin–orbit coupling, localisation beyond the cell, and a real sample's impurities, voids and surfaces are left out.", "known_error": "It narrowly missed our bar on 93 measured amorphous metals with under 40% of Mn, Fe and Co. It was about 10% low on average, and the root-mean-square error of the logarithm was 26% (32% among films), against 53% for one constant. By a split made afterwards, the 71 that are based on transition metals give 21% against 28%, with 83% of clearly different pairs in the right order, where our bar is 85%. All ten that measure over 300 µΩ cm came out at 0.4 to 0.7 of that. Only one of the 93 held nitrogen, and none was a boride or phosphide of an early transition metal.", "cautions": ["Some of these results are doubtful; see the notes after them."], "at_300_k_microohm_cm": 151.0, "at_other_broadenings_microohm_cm": {"0.05 eV": 175.0, "0.2 eV": 145.0, "0.4 eV": 137.0}, "notes_on_the_results": {"cautions": ["In this cell, the program found no broadening at which the conductivity is level at 300 K.", "Among the checked alloys that were calculated at 100 to 200 µΩ cm, one constant did as well as this method (22%), so a small difference from another such alloy may not be real."]}}, "density_of_states": {"method": "Our sums over the same levels, in r²SCAN without spin, by our plane-wave PAW DFT code, each broadened by exp(−x²/s²) with s = 0.15 eV, and counting both spins.", "known_error": "It wasn't checked against measurements. A measured Sommerfeld coefficient is larger than the bare one, by the electrons' coupling to vibrations and spins.", "at_the_fermi_level_per_ev_and_atom": 0.51}, "run_times": ["r²SCAN ground state and Kubo–Greenwood sums in our DFT code (100 atoms): 135 s on 16 vCPUs (AMD EPYC)."]}